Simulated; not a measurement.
{"formula": "SmNbO4", "space_group": "C2/c", "property": "the electronic and static permittivities, Born charges and optical vibrations at Γ", "method": {"name": "the dielectric response, starting from the crystal as relaxed in HSEsol", "program": "our DFT code", "run_in": "HSEsol", "as_run": ["Our DFT code calculated the response to a field and the vibrations at Γ by perturbation theory in HSEsol, for the relaxed crystal. The force constants come from a coarser k-mesh than usual, and are corrected by the change that r²SCAN shows between the two."], "by_quantity": ["birefringence: HSEsol, of the electrons alone, at long wavelengths; in size", "refractive index: HSEsol, of the electrons alone, at long wavelengths"], "in_general": "Perturbation theory gives the electronic permittivity and, except in most magnets, the Born charges. Where it can't take the ground state's functional, another stands in. Harmonic vibrations give the ions' part. Against measurements, r²SCAN's electronic permittivity was typically 5% off (HSE06's 2%), at worst 31% high or 66% low, and the top frequency 3%. Across 120 crystals, r²SCAN's static permittivity was typically 4% off below 20, and 21% above. Our DFT code gives the electrons' response and force constants. A repeat uses VASP. Our own scripts take slopes where runs give only forces or Berry phases, impose symmetry and sum rules, find the modes, and apply Gonze and Lee's formulas.", "caveats": ["Our PAW files hold the 4f electrons of Sm in the core, as those of a trivalent ion, so its 4f moments and levels are left out unless a method treats that shell by name."]}, "notes": ["Our DFT code calculated the response to a field and the vibrations at Γ by perturbation theory in HSEsol, for the relaxed crystal. The force constants come from a coarser k-mesh than usual, and are corrected by the change that r²SCAN shows between the two."], "values": {"electronic_permittivity": 4.31, "static_permittivity": 19.0, "refractive_index": 2.075, "birefringence": 0.105, "lowest_optical_vibration_at_Γ_in_cm⁻¹": 123, "highest_vibration_at_Γ_without_the_longitudinal_shift_in_cm⁻¹": 837, "highest_vibration_at_Γ_with_the_longitudinal_shift_in_cm⁻¹": 866}, "structure": {"cell": {"a": 7.067, "b": 11.056, "c": 5.075, "beta": 130.79}, "sites": [["Sm", "4e", 0, 0.1298, 0.25], ["Nb", "4e", 0, 0.6029, 0.25], ["O", "8f", 0.1528, 0.2922, 0.6597], ["O", "8f", 0.2402, 0.4685, 0.2001]], "relaxed_in": "HSEsol", "starting_structure": "a calculated one from the Materials Project"}, "notes_on_the_results": {"notes": ["Electronic permittivity ε∞, with the ions held: 4.15 along b, and from 4.17 to 4.59 in the plane of a and c, with a mean of 4.31. Well below the gap and above the vibrations, the mean gives a refractive index of 2.075, and the birefringence is 0.105.", "Born charges in e, as means over directions: Sm +4.30 (principal values +3.98, +4.23 and +4.70), Nb +5.59 (principal values +4.71, +5.40 and +6.67), O1 −2.47 (principal values −4.21, −1.93 and −1.27), O2 −2.48 (principal values −3.73, −1.93 and −1.78).", "Static permittivity, with the ions free and the cell held: 12.6 along b, and from 13.9 to 30.5 in the plane of a and c, with a mean of 19.0. Of the 14.7 that the ions add to the mean, 6.66 comes from the vibration at 151 cm⁻¹ (kinetic energy 82% O and 10% Nb), 1.77 from that at 180 cm⁻¹ (86% O and 14% Sm) and 1.34 from that at 259 cm⁻¹ (90% O). The polar vibrations' mean frequency, weighted by what each adds and taken over inverse squares, is 190 cm⁻¹.", "Optical vibrations at Γ, without the longitudinal shift, run from 123 to 837 cm⁻¹, and number 33. The lowest one's kinetic energy is 79% Sm and 17% Nb, and the highest one's 95% O. With the field that a long polar wave brings, the highest frequency in any direction is 866 cm⁻¹, and that vibration's kinetic energy is 81% O and 18% Nb."]}, "run_times": {"this_calculation": ["Our DFT code, HSEsol DFPT Γ-point phonons with their ground state (12 atoms, 36 k-points): 6.8 min on 16 vCPUs (AMD EPYC).", "Our DFT code, r²SCAN DFPT Γ-point phonons with their ground state, 2 runs (12 atoms): 66 s (60 k-points) and 71 s (36 k-points) on 16 vCPUs (AMD EPYC).", "Our DFT code, HSEsol single point (12 atoms, 16 k-points): 12 s on 16 vCPUs (AMD EPYC).", "Our DFT code, HSEsol DFPT permittivity and Born charges with their ground state, 2 runs (12 atoms): 3.6 min (16 k-points) and 7.2 min (75 k-points) on 16 vCPUs.", "Together these used 5.3 vCPU-hours."]}}